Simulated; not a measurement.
{"formula": "RbHIBr", "space_group": "Pm", "property": "electric field gradients and quadrupole couplings", "method": {"name": "r²SCAN+rVV10", "program": "dft", "known_error": "In our tests on 74 crystals, 83 quadrupole couplings of various elements lay typically 10% from the measured ones, and within 25% four times in five, though small ones can be far off."}, "notes": ["The gradients are for atoms at rest. Vzz is the tensor's principal value of largest size. A coupling is the size of eQVzz/h, for the isotope's tabulated quadrupole moment Q (Stone, IAEA, INDC(NDS)-0833, 2021).", "Spin–orbit coupling is left out, which can move the gradients at and beside I. In our tests it moved some heavy elements' by next to nothing, and Bi's in Bi₂Se₃ by over half.", "Our tests had no ²H.", "The remaining notes are on the crystal's structure and ground state.", "The gap of a halide in r²SCAN+rVV10 is typically 25 to 35% too narrow, by our tests.", "With spin–orbit coupling a gap in r²SCAN+rVV10 is usually too narrow, so it needn't be nearer the real one than the gap without."], "values": {"sites": {"Rb": {"Vzz_1e21_V_per_m2": -0.9, "asymmetry": 0.68, "isotope": "87Rb", "quadrupole_coupling_size_MHz": 2.89, "highest_NQR_line_MHz": 1.55}, "H": {"Vzz_1e21_V_per_m2": 0.54, "asymmetry": 0.0, "isotope": "2H", "quadrupole_coupling_size_MHz": 0.037, "highest_NQR_line_MHz": 0.028}, "I": {"Vzz_1e21_V_per_m2": 32.2, "asymmetry": 0.01, "isotope": "127I", "quadrupole_coupling_size_MHz": 535, "highest_NQR_line_MHz": 160}, "Br": {"Vzz_1e21_V_per_m2": 35.8, "asymmetry": 0.09, "Vzz_axis": "towards a neighbouring H", "isotope": "79Br", "quadrupole_coupling_size_MHz": 267, "highest_NQR_line_MHz": 134}}}, "structure": {"cell": {"a": 5.882, "b": 4.611, "c": 5.454, "beta": 98.37}, "sites": [["Rb", "1a", 0, 0, 0], ["H", "1b", 0.2535, 0.5, 0.6907], ["I", "1b", 0.5024, 0.5, 0.9848], ["Br", "1b", 0.0151, 0.5, 0.4977]], "relaxed_in": "r²SCAN+rVV10", "starting_structure": "a calculated one from the Alexandria database"}, "ground_state": {"method": "r²SCAN+rVV10", "program": "dft", "energy_above_hull_meV_per_atom": 56, "magnetic_order": "none"}, "notes_on_the_results": {"notes": ["By Löwdin's projections, Br's p orbital along the axis of Vzz holds 1.52 electrons, and the two across it 1.96 each on average. These counts move charge from anions to cations, so they compare only between sites with like neighbours, and to about 0.03 electron. In our tests such counts followed large changes of a gradient, but not always those of about 10%."]}, "run_times": {"this_property": ["r²SCAN+rVV10 single point with electric field gradients (4 atoms, 280 k-points): 17 s on 4 vCPUs (Intel Xeon).", "r²SCAN+rVV10 single point (4 atoms, 280 k-points): 22 s on 4 vCPUs (Intel Xeon).", "Together these used 2.6 vCPU-minutes."]}}